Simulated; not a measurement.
{"series": "Conductors on both sides of about 12 B atoms per nm²", "what_changes": "the conductor", "about": "These values are gathered from the members' own records, and the series may have further members that aren't given here. A pair of members is compared in the methods that have both. The methods disagree on it if two put it in opposite orders, each by more than any stated margin, and it's otherwise too close to tell if one is within that margin. Signs are counted likewise. A percentage is null where the mean size is within the margin. Agreement between methods doesn't show that they're right.", "quantities": [{"quantity": "the specific resistance at 300 K, in fΩ m²", "methods_and_checks": ["Landauer transmission at zero bias between perfect leads, by plane-wave DFT, with every method on one structure. The value is 1/G − (1/G₁ + 1/G₂)/2, where G₁ and G₂ are the ballistic conductances of the two leads alone. A join with foreign atoms is in the lowest form that was found with the conductors' faces free to rearrange, and not as a process would leave it. Leads of one conductor are aligned or twinned, so their clean join has no ordinary grain boundary and little or no resistance, whereas two conductors' has its own. Its values can differ twofold between nearly tied forms, or between repeats. This method missed its lab check. On sharp joins of 27 pairs of elemental metals, the main method differed from the resistances measured in cold, mostly sputtered multilayers by a factor of 1.8 on average, with 16 too high, and several off by over threefold. A magnet counted by a quarter of the sum of its two spins' resistances. Without the 4 pairs that mix most in those samples the mean factor was 1.6. Where two pairs' measurements differ by over 75%, it ordered them rightly 83% of the time. Through a layer of h-BN it was many orders of magnitude under the one measurement, whose transferred sheet may not have been in clean contact. We found no usable measurement for a conducting liner, a residue or a compound's join."], "members": [{"member": "Cu(111)", "note": "It has 12.0 per nm². From the bottom up, the repeat's layers of atoms around the B are 12 Cu / 12 Cu / 8 B + 8 Cu (over 1.1 Å) / 12 Cu / 12 Cu, with 2.1, 2.1, 2.1 and 2.1 Å between their mean heights. Those foreign atoms have 11 bonds to each other. The plane there that the fewest bonds between the leads' atoms cross has 64% as many as in the lower crystal, counting a bond as fading from 2.6 to 2.91 Å. Other forms, in r²SCAN: 0.463 (0.01 J/m² higher) and 0.463 (0.01 J/m² higher).", "r²SCAN": 0.468, "PBEsol": 0.457, "LAK": 0.488}, {"member": "Ir(111)", "note": "It has 12.1 per nm². From the bottom up, the repeat's layers of atoms around the B are 9 Ir / 9 Ir / 7 B / 9 Ir / 9 Ir, with 2.3, 1.5, 1.5 and 2.3 Å between their mean heights. The plane there that the fewest bonds between the leads' atoms cross has 22% as many as in the lower crystal, counting a bond as fading from 2.8 to 3.13 Å. Other forms, in r²SCAN: 0.98 (0.01 J/m² higher) and 0.855 (0.04 J/m² higher).", "r²SCAN": 0.969, "PBEsol": 0.853, "LAK": 1.07, "PBEsol+SOC": 0.898}, {"member": "Mo(110)", "note": "It has 12.5 per nm². The given form has 2 fewer of the conductor's atoms than two perfect faces. That takes diffusion, so a real interface needn't reach it. From the bottom up, the repeat's layers of atoms around the B are 8 Mo / 8 Mo / 3 B / 6 Mo + 1 B / 3 B / 8 Mo / 8 Mo, with 2.2, 1.5, 0.9, 0.9, 1.5 and 2.2 Å between their mean heights. Those foreign atoms have 5 bonds to each other. The plane there that the fewest bonds between the leads' atoms cross has 65% as many as in the lower crystal, counting a bond as fading from 2.81 to 3.14 Å. Other forms, in r²SCAN: 0.846 (0.01 J/m² higher).", "r²SCAN": 0.767, "PBEsol": 0.729, "LAK": 0.815}, {"member": "Rh(111)", "note": "It has 12.4 per nm². From the bottom up, the repeat's layers of atoms around the B are 9 Rh / 9 Rh / 7 B / 9 Rh / 9 Rh, with 2.3, 1.4, 1.4 and 2.3 Å between their mean heights. The plane there that the fewest bonds between the leads' atoms cross has 23% as many as in the lower crystal, counting a bond as fading from 2.77 to 3.09 Å. Other forms, in r²SCAN: 0.725 (0.02 J/m² higher) and 0.685 (0.03 J/m² higher).", "r²SCAN": 0.739, "PBEsol": 0.688, "LAK": 0.787}, {"member": "Ru(0001)", "note": "It has 12.3 per nm². From the bottom up, the repeat's layers of atoms around the B are 9 Ru / 9 Ru / 7 B / 9 Ru / 9 Ru, with 2.1, 1.4, 1.4 and 2.1 Å between their mean heights. The plane there that the fewest bonds between the leads' atoms cross has 16% as many as in the lower crystal, counting a bond as fading from 2.72 to 3.04 Å. Other forms, in r²SCAN: 0.62 (0.02 J/m² higher) and 0.612 (0.03 J/m² higher).", "r²SCAN": 0.625, "PBEsol": 0.582, "LAK": 0.677}, {"member": "W(110)", "note": "It has 12.3 per nm². From the bottom up, the repeat's layers of atoms around the B are 8 W / 8 W / 3 B / 6 W + 2 B / 2 B / 8 W / 8 W, with 2.2, 1.5, 0.9, 0.8, 1.5 and 2.3 Å between their mean heights. Those foreign atoms have 5 bonds to each other. The plane there that the fewest bonds between the leads' atoms cross has 68% as many as in the lower crystal, counting a bond as fading from 2.83 to 3.16 Å. Other forms, in r²SCAN: 0.936 (0.02 J/m² higher) and 1.02 (0.02 J/m² higher).", "r²SCAN": 1.16, "PBEsol": 1.11, "LAK": 1.18, "PBEsol+SOC": 1.35}], "agreement": {"margin": 0.02, "all methods": {"on_each_member's_sign": {"agree": 6, "disagree": 0}, "on_each_pair's_order": {"agree": 15, "disagree": 0}}, "PBEsol against r²SCAN": {"on_each_member's_sign": {"agree": 6, "disagree": 0}, "on_each_pair's_order": {"agree": 15, "disagree": 0}, "mean_difference": -0.0515, "mean_absolute_difference_as_percent_of_the_mean_size": 6.5, "mean_absolute_difference_in_changes_between_members_as_percent_of_their_mean_size": 12.6}, "LAK against r²SCAN": {"on_each_member's_sign": {"agree": 6, "disagree": 0}, "on_each_pair's_order": {"agree": 15, "disagree": 0}, "mean_difference": 0.0482, "mean_absolute_difference_as_percent_of_the_mean_size": 6.1, "mean_absolute_difference_in_changes_between_members_as_percent_of_their_mean_size": 11.1}, "PBEsol+SOC against r²SCAN": {"on_each_member's_sign": {"agree": 2, "disagree": 0}, "on_each_pair's_order": {"agree": 1, "disagree": 0}, "mean_difference": 0.0595, "mean_absolute_difference_as_percent_of_the_mean_size": 12.3, "mean_absolute_difference_in_changes_between_members_as_percent_of_their_mean_size": 136.6}}}, {"quantity": "the least work of separation that was found, with the foreign atoms free to take either face, in J/m²", "methods_and_checks": ["Plane-wave DFT, at 0 K, with the other methods as single points. A join with foreign atoms is in the lowest form that was found with the conductors' faces free to rearrange, and not as a process would leave it. Leads of one conductor are aligned or twinned, so their clean join has no ordinary grain boundary and little or no resistance, whereas two conductors' has its own. Its values can differ twofold between nearly tied forms, or between repeats. The work of separation is the least that was found for a cut at the join, with the foreign atoms free to take any place on either face, so a fast crack may need more. The leads' atoms only relax after each such move, though that can rebuild a face. None comes from or goes to the bulk on parting, so the faces keep any vacancies of the join. Works of adhesion missed our lab check, on 12 similar pairs, nearly all with Cu. Clean cells at 0 K differed from the measurements, most of which were made hot, by 99% of their size on average (10 too high)."], "members": [{"member": "Cu(111)", "note": "It has 12.0 per nm². From the bottom up, the repeat's layers of atoms around the B are 12 Cu / 12 Cu / 8 B + 8 Cu (over 1.1 Å) / 12 Cu / 12 Cu, with 2.1, 2.1, 2.1 and 2.1 Å between their mean heights. Those foreign atoms have 11 bonds to each other. The plane there that the fewest bonds between the leads' atoms cross has 64% as many as in the lower crystal, counting a bond as fading from 2.6 to 2.91 Å.", "r²SCAN": 2.4, "PBEsol": 2.64, "RPBE": 1.69}, {"member": "Ir(111)", "note": "It has 12.1 per nm². From the bottom up, the repeat's layers of atoms around the B are 9 Ir / 9 Ir / 7 B / 9 Ir / 9 Ir, with 2.3, 1.5, 1.5 and 2.3 Å between their mean heights. The plane there that the fewest bonds between the leads' atoms cross has 22% as many as in the lower crystal, counting a bond as fading from 2.8 to 3.13 Å.", "r²SCAN": 4.54, "PBEsol": 4.89, "RPBE": 3.72}, {"member": "Mo(110)", "note": "It has 12.5 per nm². The given form has 2 fewer of the conductor's atoms than two perfect faces. That takes diffusion, so a real interface needn't reach it. From the bottom up, the repeat's layers of atoms around the B are 8 Mo / 8 Mo / 3 B / 6 Mo + 1 B / 3 B / 8 Mo / 8 Mo, with 2.2, 1.5, 0.9, 0.9, 1.5 and 2.2 Å between their mean heights. Those foreign atoms have 5 bonds to each other. The plane there that the fewest bonds between the leads' atoms cross has 65% as many as in the lower crystal, counting a bond as fading from 2.81 to 3.14 Å.", "r²SCAN": 5.21, "PBEsol": 5.55, "RPBE": 4.57}, {"member": "Rh(111)", "note": "It has 12.4 per nm². From the bottom up, the repeat's layers of atoms around the B are 9 Rh / 9 Rh / 7 B / 9 Rh / 9 Rh, with 2.3, 1.4, 1.4 and 2.3 Å between their mean heights. The plane there that the fewest bonds between the leads' atoms cross has 23% as many as in the lower crystal, counting a bond as fading from 2.77 to 3.09 Å.", "r²SCAN": 4.04, "PBEsol": 4.45, "RPBE": 3.25}, {"member": "Ru(0001)", "note": "It has 12.3 per nm². From the bottom up, the repeat's layers of atoms around the B are 9 Ru / 9 Ru / 7 B / 9 Ru / 9 Ru, with 2.1, 1.4, 1.4 and 2.1 Å between their mean heights. The plane there that the fewest bonds between the leads' atoms cross has 16% as many as in the lower crystal, counting a bond as fading from 2.72 to 3.04 Å. On parting, 1 Ru of the leads moved by over 1 Å (up to 3.1), and the work includes whatever that rebuilding gains.", "r²SCAN": 5.41, "PBEsol": 5.92, "RPBE": 4.63}, {"member": "W(110)", "note": "It has 12.3 per nm². From the bottom up, the repeat's layers of atoms around the B are 8 W / 8 W / 3 B / 6 W + 2 B / 2 B / 8 W / 8 W, with 2.2, 1.5, 0.9, 0.8, 1.5 and 2.3 Å between their mean heights. Those foreign atoms have 5 bonds to each other. The plane there that the fewest bonds between the leads' atoms cross has 68% as many as in the lower crystal, counting a bond as fading from 2.83 to 3.16 Å. On parting, 5 W of the leads moved by over 1 Å (up to 3.0), and the work includes whatever that rebuilding gains.", "r²SCAN": 5.54, "PBEsol": 5.87, "RPBE": 4.85}], "agreement": {"margin": 0.05, "all methods": {"on_each_member's_sign": {"agree": 6, "disagree": 0}, "on_each_pair's_order": {"agree": 14, "disagree": 0, "too_close_to_tell": 1}}, "PBEsol against r²SCAN": {"on_each_member's_sign": {"agree": 6, "disagree": 0}, "on_each_pair's_order": {"agree": 14, "disagree": 0, "too_close_to_tell": 1}, "mean_difference": 0.363, "mean_absolute_difference_as_percent_of_the_mean_size": 8.0, "mean_absolute_difference_in_changes_between_members_as_percent_of_their_mean_size": 7.8}, "RPBE against r²SCAN": {"on_each_member's_sign": {"agree": 6, "disagree": 0}, "on_each_pair's_order": {"agree": 15, "disagree": 0}, "mean_difference": -0.738, "mean_absolute_difference_as_percent_of_the_mean_size": 16.3, "mean_absolute_difference_in_changes_between_members_as_percent_of_their_mean_size": 6.2}}}]}